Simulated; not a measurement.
{"formula": "Hf6PdTe2", "space_group": "P-62m", "property": "electric field gradients and quadrupole couplings", "method": {"name": "r²SCAN", "program": "our DFT code", "known_error": "In our tests on 74 crystals, 83 quadrupole couplings of various elements lay typically 10% from the measured ones, and within 25% four times in five, though small ones can be far off."}, "notes": ["The gradients are for atoms at rest. Vzz is the tensor's principal value of largest size. A coupling is the size of eQVzz/h, for the isotope's tabulated quadrupole moment Q (Stone, IAEA, INDC(NDS)-0833, 2021). A site's number counts its element's sites in the structure's order.", "Spin–orbit coupling is left out, which can move the gradients at and beside Hf and Te. In our tests it moved some heavy elements' by next to nothing, and Bi's in Bi₂Se₃ by over half.", "The gradient at Pd is what is left of large parts that cancel. In our repeats of gradients over 0.3 × 10²¹ V/m² that passed our other checks, our DFT code's and VASP's sizes differed by over a quarter at 3 of 36 sites of Pd and 12 of 55 of Pt."], "caution": "Some of these results are doubtful; see the notes after them.", "structure": {"cell": {"a": 7.682, "c": 3.706}, "sites": [["Hf", "3f", 0.4074, 0, 0], ["Hf", "3g", 0.7515, 0, 0.5], ["Pd", "1a", 0, 0, 0], ["Te", "2d", "1/3", "2/3", 0.5]], "relaxed_in": "r²SCAN", "starting_structure": "a calculated one from the Alexandria database"}, "values": {"sites": {"Hf1": {"Vzz_1e21_V_per_m2": -23.6, "asymmetry": 0.68, "Vzz_axis": "at right angles to c (towards a neighbouring Pd)", "isotope": "177Hf", "quadrupole_coupling_size_MHz": 1922, "highest_NQR_line_MHz": 392}, "Hf2": {"Vzz_1e21_V_per_m2": -11.6, "asymmetry": 0.95, "Vzz_axis": "along c", "isotope": "177Hf", "quadrupole_coupling_size_MHz": 942, "highest_NQR_line_MHz": 182}, "Pd": {"Vzz_1e21_V_per_m2": 4.82, "asymmetry": 0.0, "isotope": "105Pd", "quadrupole_coupling_size_MHz": 76.8, "highest_NQR_line_MHz": 23.1}, "Te": {"Vzz_1e21_V_per_m2": -5.22, "asymmetry": 0.0}}}, "ground_state": {"method": "r²SCAN", "program": "our DFT code", "energy_above_hull_meV_per_atom": 60, "magnetic_order": "none"}, "notes_on_the_results": {"notes": ["At Pd and Te, a coarser mesh of k-points may change the gradient by up to a quarter, or by 0.04 × 10²¹ V/m² where it is small.", "Where the asymmetry is near 1, Vzz's sign and axis say little."]}, "run_times": {"this_property": ["Our DFT code, r²SCAN single point with electric field gradients (9 atoms, 2,662 k-points): 34 s on 16 vCPUs (Intel Xeon).", "Our DFT code, r²SCAN single point with electric field gradients (9 atoms, 1,377 k-points): 2.0 min on 4 vCPUs (Intel Xeon).", "Together these used 17 vCPU-minutes."]}}